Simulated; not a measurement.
{"formula": "Y4CTe2S", "space_group": "P2/m", "property": "relaxed structure and formation energy", "method": {"name": "r²SCAN", "program": "dft", "known_error": "On compounds other than oxides and halides in our tests, it missed measured formation enthalpies by 0.06 eV per atom and volumes by 1.6% on average. Its competing phases and elements may have used one too. Put on one zero, their energies agreed within 0.13 meV per atom in nine of ten, but about one magnetic run in fifty ended in another state."}, "notes": ["A learned potential took the relaxation's first steps, and DFT finished it. No distortion of lower symmetry was looked for, except any that an order of spins or orbitals brings, so the crystal may be unstable against one.", "The values with spin–orbit coupling rest on a further run, with no atom moved. All the others leave it out.", "The hull is built from a list of measured and predicted phases of these elements, in the same method. Most of those were relaxed by a learned potential and then loosely by DFT, which in a few left the potential's cell as it was.", "In our tests the cohesive energies of 22 transition metals missed by 0.4 eV per atom on average, and a compound carries its elements' errors in proportion.", "The states at the Fermi level are averaged over about 0.1 eV.", "A label such as Y1 counts that element's sites, in the structure's order.", "The formation energy is relative to hcp Y (ferromagnetic in r²SCAN, unlike the real metal; the moments lower that metal by about 40 meV per Y atom), graphite, trigonal Te and orthorhombic S₈.", "Our list of phases has no other structure of this formula, so none was compared."], "values": {"formation_energy_eV_per_atom": -1.537, "energy_above_hull_meV_per_atom": 15, "cohesive_energy_eV_per_atom": 5.49, "band_gap_eV": 0.0, "states_at_fermi_level_per_eV_per_atom": 0.33, "unenhanced_sommerfeld_coefficient_mJ_per_K2_per_mol_of_atoms": 0.78, "density_g_per_cm3": 5.71, "volume_Å3_per_atom": 23.82, "magnetic_order": "none", "formation_energy_with_spin_orbit_eV_per_atom": -1.532, "band_gap_with_spin_orbit_eV": 0.0, "states_at_fermi_level_with_spin_orbit_per_eV_per_atom": 0.33, "dimensions_of_bonding": 3, "is_polar": false, "nearest_neighbours_Å": {"Y–C": 2.52, "Y–S": 2.76, "Y–Te": 3.02}, "neighbours": {"Y1": "1 C at 2.52 Å, 2 S at 2.76 Å, 3 Te (2 at 3.04 and 1 at 3.26 Å) and 4 Y (2 at 3.55 and 2 at 3.69 Å) [YCS₂Te₃ octahedron, angles 78 to 98°]", "Y2": "2 C at 2.60 Å, 1 S at 2.81 Å, 3 Te (1 at 3.02 and 2 at 3.19 Å) and 5 Y (1 at 3.37, 2 at 3.55 and 2 at 3.69 Å) [YC₂STe₃ octahedron, angles 77 to 99°]", "C": "6 Y (2 at 2.52 and 4 at 2.60 Å)", "Te1": "6 Y (2 at 3.02 and 4 at 3.04 Å)", "Te2": "6 Y (4 at 3.19 and 2 at 3.26 Å)", "S": "6 Y (4 at 2.76 and 2 at 2.81 Å)"}, "lowest_mixture_of_other_formulas": [{"formula": "Y6CTe5", "space_group": "C2/m", "share_of_atoms": 0.6, "formation_energy_eV_per_atom": -1.414, "structure_is_from": "Alexandria"}, {"formula": "Y3CS2", "space_group": "C2/m", "share_of_atoms": 0.3, "formation_energy_eV_per_atom": -1.829, "structure_is_by_analogy": true}, {"formula": "Y2CS", "space_group": "R-3m", "share_of_atoms": 0.1, "formation_energy_eV_per_atom": -1.54, "structure_is_from": "Alexandria"}], "energy_above_that_mixture_meV_per_atom": 15}, "structure": {"cell": {"a": 6.931, "b": 3.955, "c": 7.316, "beta": 108.14}, "sites": [["Y", "2m", 0.2401, 0, 0.802], ["Y", "2n", 0.2089, 0.5, 0.194], ["C", "1a", 0, 0, 0], ["Te", "1f", 0, 0.5, 0.5], ["Te", "1g", 0.5, 0, 0.5], ["S", "1e", 0.5, 0.5, 0]], "relaxed_in": "r²SCAN", "before_relaxation": {"source": "a calculated one from the Alexandria database", "space_group": "P2/m", "cell": {"a": 6.929, "b": 3.954, "c": 7.348, "beta": 108.06}, "sites": [["Y", "2m", 0.2403, 0, 0.8022], ["Y", "2n", 0.2097, 0.5, 0.1939], ["C", "1a", 0, 0, 0], ["Te", "1f", 0, 0.5, 0.5], ["Te", "1g", 0.5, 0, 0.5], ["S", "1e", 0.5, 0.5, 0]]}}, "notes_on_the_results": {"notes": ["Through its 1 C, 3 Te and 2 S, Y1 shares edges with 12 Y, and corners with 6 Y (Y–C/S/Te–Y 180°). Through its 2 C, 3 Te and 1 S, Y2 shares edges with 12 Y, and corners with 6 Y (Y–C/S/Te–Y 180°).", "No lower state came from starting with parallel spins."]}, "run_times": {"relaxation_and_ground_state": ["The learned potential PET-MAD, first guess at the structure, which DFT may not use (8 atoms): 15 s on 4 vCPUs (AMD EPYC).", "r²SCAN single point, 4 runs (8 atoms): from 15 s (168 k-points, light settings) to 26 s (168 k-points, spin-polarised, light settings) on 4 vCPUs (AMD EPYC), summing to 80 s.", "r²SCAN single point (8 atoms, 480 k-points): 9 s on 16 vCPUs (AMD EPYC).", "r²SCAN relaxation (8 atoms, 200 k-points, 5 steps): 11 s on 16 vCPUs (AMD EPYC).", "r²SCAN single point with band energies (8 atoms, 240 k-points, bands at 339 k-points): 15 s on 16 vCPUs (AMD EPYC).", "r²SCAN single point with density of states (8 atoms, 96 k-points, 768-point k-mesh for the density of states): 9 s on 16 vCPUs (AMD EPYC).", "r²SCAN+SOC single point with density of states (8 atoms, 96 k-points, 768-point k-mesh for the density of states): 27 s on 16 vCPUs (AMD EPYC).", "Together these used 25 vCPU-minutes."]}}